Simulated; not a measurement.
{"material": "Sn(100) on NiSi₂(111) (fluorite structure)", "family": "metal films on silicides and a germanide", "design": {"metal": "Sn(100)", "substrate": "NiSi2(111)"}, "interface": "Sn(100) on NiSi₂(111) (fluorite structure)", "metal_structure": "β-tin", "model": "A clean film on a clean face, at 0 K. It is strained to a common cell with at least six of its atoms to a layer, and never to a smaller one or a multiple of that, even where the two lattices match, so it usually meets the face at many different sites. The work of adhesion is the work to part them, or twice the metal's surface energy if that is less. The contact angle follows from it by the Young–Dupré equation.", "method": "r²SCAN+rVV10 with PAW at 450 eV, in the DFT code. The learned potential PET-MAD searched for the face's reconstruction and the film's placing, and DFT relaxed the lowest that it found, with the ceramic's lower half held and the film's outer layers rigid. There is no dipole correction. Each material's crystal and surface energy, and an insulator's band edges, were calculated once beforehand, and aren't among this design's timed runs.", "check_against_measurements": {"summary": "No measurement of wetting was found for these crystals, so the values are unchecked. On insulating oxides and halides, the same method's changes were 0.73 J/m² off, against 0.84 for predicting none.", "properties": {}}, "warnings": ["To fit the cell, the film is strained by over 7% in one direction, far more than a thick film would hold. The work to part is that strained film's, while the metal's surface energy, which sets the contact angle and caps the work of adhesion, is the unstrained one."], "work_of_adhesion_J_per_m2": 1.19, "work_to_part_J_per_m2": 1.34, "work_to_part_before_sides_relax_J_per_m2": 1.55, "work_to_part_by_PET_MAD_J_per_m2": 1.05, "contact_angle_degrees": 0, "metal_surface_energy_J_per_m2": 0.59, "ceramic_surface_energy_mean_of_both_faces_J_per_m2": 1.33, "first_layer_above_highest_ceramic_atom_angstrom": 2.36, "first_layer_to_nearest_ceramic_atom": {"Sn–Si": {"least_angstrom": 2.65, "mean_angstrom": 2.79}, "Sn–Ni": {"least_angstrom": 2.79, "mean_angstrom": 3.43}}, "in_the_top_angstrom_of_a_cell_of_the_bare_face": "1 Si and 1 Ni", "area_angstrom2": 112.6, "film_principal_strains": [0.0842, -0.0646], "angle_as_laid_between_film_shortest_in_plane_bond_and_face_shortest_repeat_degrees": 0.0, "k_mesh": [3, 2, 1], "crystals": ["NiSi₂ is indexed in Fm-3m, with a = 5.376 Å, as DFT relaxed it. It started from the Crystallography Open Database's entry 1537763, which PET-MAD relaxed first."], "structure_relaxed_by_PET_MAD": {"cell_angstrom": [[7.603, 6.584, 0.0], [-5.702, 9.877, 0.0], [0.0, 0.0, 30.051]], "elements": ["Si", "Si", "Si", "Si", "Si", "Si", "Si", "Si", "Si", "Ni", "Ni", "Ni", "Ni", "Ni", "Ni", "Ni", "Ni", "Ni", "Si", "Si", "Si", "Si", "Si", "Si", "Si", "Si", "Si", "Si", "Si", "Si", "Si", "Si", "Si", "Si", "Si", "Si", "Ni", "Ni", "Ni", "Ni", "Ni", "Ni", "Ni", "Ni", "Ni", "Si", "Si", "Si", "Si", "Si", "Si", "Si", "Si", "Si", "Si", "Si", "Si", "Si", "Si", "Si", "Si", "Si", "Si", "Ni", "Ni", "Ni", "Ni", "Ni", "Ni", "Ni", "Ni", "Ni", "Si", "Si", "Si", "Si", "Si", "Si", "Si", "Si", "Si", "Sn", "Sn", "Sn", "Sn", "Sn", "Sn", "Sn", "Sn", "Sn", "Sn", "Sn", "Sn", "Sn", "Sn", "Sn", "Sn", "Sn", "Sn", "Sn", "Sn", "Sn", "Sn", "Sn", "Sn", "Sn", "Sn", "Sn", "Sn", "Sn", "Sn", "Sn", "Sn", "Sn", "Sn", "Sn", "Sn", "Sn", "Sn", "Sn", "Sn", "Sn", "Sn", "Sn", "Sn", "Sn", "Sn", "Sn", "Sn"], "positions_angstrom": [[-0.01, 8.774, 5.5], [1.891, 12.066, 5.5], [-3.812, 8.774, 5.5], [1.891, 5.482, 5.5], [3.792, 8.774, 5.5], [-1.911, 5.482, 5.5], [-1.911, 12.066, 5.5], [5.692, 5.482, 5.5], [-0.01, 2.19, 5.5], [-1.907, 7.679, 6.205], [-0.006, 10.971, 6.205], [1.894, 14.263, 6.205], [-0.006, 4.387, 6.205], [1.894, 7.679, 6.205], [3.795, 10.971, 6.205], [-3.808, 10.971, 6.205], [3.795, 4.387, 6.205], [5.696, 7.679, 6.205], [3.796, 13.166, 6.907], [-1.907, 9.874, 6.907], [-0.006, 13.166, 6.907], [5.696, 9.874, 6.907], [-0.006, 6.582, 6.907], [1.895, 9.874, 6.907], [7.597, 6.582, 6.907], [1.895, 3.289, 6.907], [3.796, 6.582, 6.907], [-1.903, 7.68, 8.491], [-0.002, 10.973, 8.491], [1.898, 14.265, 8.491], [-0.002, 4.388, 8.491], [1.898, 7.68, 8.491], [3.799, 10.973, 8.491], [-3.804, 10.973, 8.491], [3.799, 4.388, 8.491], [5.7, 7.68, 8.491], [-3.802, 6.584, 9.264], [-1.901, 9.877, 9.264], [-0.0, 13.169, 9.264], [-1.901, 3.292, 9.264], [-0.0, 6.584, 9.264], [1.901, 9.877, 9.264], [0.0, 0.0, 9.264], [1.901, 3.292, 9.264], [3.802, 6.584, 9.264], [-0.004, 8.778, 9.989], [1.905, 12.075, 10.062], [-3.803, 8.783, 10.012], [1.903, 5.48, 10.054], [3.799, 8.775, 9.996], [-1.906, 5.488, 10.06], [-1.897, 12.072, 9.998], [5.703, 5.486, 9.994], [-0.006, 2.195, 10.061], [3.814, 13.204, 11.655], [-1.899, 9.89, 11.601], [0.028, 13.17, 11.62], [5.681, 9.877, 11.627], [0.018, 6.571, 11.632], [1.892, 9.892, 11.633], [7.591, 6.613, 11.617], [1.904, 3.257, 11.634], [3.79, 6.56, 11.621], [-0.014, 8.768, 12.239], [1.922, 12.095, 12.403], [-3.804, 8.826, 12.281], [1.925, 5.443, 12.388], [3.784, 8.764, 12.253], [-1.903, 5.505, 12.394], [-1.872, 12.074, 12.255], [5.709, 5.486, 12.247], [-0.04, 2.189, 12.403], [-1.905, 7.761, 13.141], [-0.016, 10.946, 13.104], [1.904, 14.38, 13.137], [-0.004, 4.38, 13.135], [1.88, 7.698, 13.081], [3.813, 10.917, 13.149], [-3.761, 10.994, 13.141], [3.888, 4.347, 13.148], [5.601, 7.614, 13.154], [-0.738, 13.793, 15.656], [2.084, 15.616, 15.641], [-1.687, 19.924, 15.765], [4.561, 18.279, 15.686], [0.408, 22.059, 15.191], [3.544, 24.498, 15.711], [1.999, 12.393, 15.136], [4.992, 15.009, 15.722], [1.508, 18.714, 15.185], [7.341, 16.919, 15.709], [3.722, 21.506, 15.182], [-1.104, 16.843, 15.695], [0.351, 10.951, 18.639], [2.988, 12.956, 18.702], [-0.935, 16.98, 18.683], [5.695, 15.213, 18.682], [1.351, 19.137, 18.672], [3.863, 21.172, 18.684], [-0.854, 13.726, 18.686], [1.829, 15.718, 18.665], [-2.46, 19.677, 18.714], [4.15, 17.895, 18.66], [0.218, 21.925, 18.693], [2.857, 23.996, 18.65], [-0.207, 14.036, 21.618], [2.327, 16.231, 21.618], [-1.791, 20.072, 21.618], [4.862, 18.426, 21.618], [0.743, 22.267, 21.618], [3.278, 24.462, 21.618], [2.486, 12.664, 21.618], [5.02, 14.859, 21.618], [0.902, 18.7, 21.618], [7.554, 17.054, 21.618], [3.436, 20.895, 21.618], [-1.633, 16.505, 21.618], [0.585, 11.018, 24.551], [3.119, 13.213, 24.551], [-0.999, 17.054, 24.551], [5.654, 15.408, 24.551], [1.535, 19.249, 24.551], [4.069, 21.444, 24.551], [-0.841, 13.488, 24.551], [1.694, 15.682, 24.551], [-2.425, 19.523, 24.551], [4.228, 17.877, 24.551], [0.11, 21.718, 24.551], [2.644, 23.913, 24.551]]}, "structure_relaxed_by_DFT": {"cell_angstrom": [[7.603, 6.584, 0.0], [-5.702, 9.877, 0.0], [0.0, 0.0, 30.051]], "elements": ["Si", "Si", "Si", "Si", "Si", "Si", "Si", "Si", "Si", "Ni", "Ni", "Ni", "Ni", "Ni", "Ni", "Ni", "Ni", "Ni", "Si", "Si", "Si", "Si", "Si", "Si", "Si", "Si", "Si", "Si", "Si", "Si", "Si", "Si", "Si", "Si", "Si", "Si", "Ni", "Ni", "Ni", "Ni", "Ni", "Ni", "Ni", "Ni", "Ni", "Si", "Si", "Si", "Si", "Si", "Si", "Si", "Si", "Si", "Si", "Si", "Si", "Si", "Si", "Si", "Si", "Si", "Si", "Ni", "Ni", "Ni", "Ni", "Ni", "Ni", "Ni", "Ni", "Ni", "Si", "Si", "Si", "Si", "Si", "Si", "Si", "Si", "Si", "Sn", "Sn", "Sn", "Sn", "Sn", "Sn", "Sn", "Sn", "Sn", "Sn", "Sn", "Sn", "Sn", "Sn", "Sn", "Sn", "Sn", "Sn", "Sn", "Sn", "Sn", "Sn", "Sn", "Sn", "Sn", "Sn", "Sn", "Sn", "Sn", "Sn", "Sn", "Sn", "Sn", "Sn", "Sn", "Sn", "Sn", "Sn", "Sn", "Sn", "Sn", "Sn", "Sn", "Sn", "Sn", "Sn", "Sn", "Sn"], "positions_angstrom": [[-0.01, 8.774, 5.5], [1.891, 12.066, 5.5], [-3.812, 8.774, 5.5], [1.891, 5.482, 5.5], [3.792, 8.774, 5.5], [-1.911, 5.482, 5.5], [-1.911, 12.066, 5.5], [5.692, 5.482, 5.5], [-0.01, 2.19, 5.5], [-1.907, 7.679, 6.205], [-0.006, 10.971, 6.205], [1.894, 14.263, 6.205], [-0.006, 4.387, 6.205], [1.894, 7.679, 6.205], [3.795, 10.971, 6.205], [-3.808, 10.971, 6.205], [3.795, 4.387, 6.205], [5.696, 7.679, 6.205], [3.796, 13.166, 6.907], [-1.907, 9.874, 6.907], [-0.006, 13.166, 6.907], [5.696, 9.874, 6.907], [-0.006, 6.582, 6.907], [1.895, 9.874, 6.907], [7.597, 6.582, 6.907], [1.895, 3.289, 6.907], [3.796, 6.582, 6.907], [-1.903, 7.68, 8.491], [-0.002, 10.973, 8.491], [1.898, 14.265, 8.491], [-0.002, 4.388, 8.491], [1.898, 7.68, 8.491], [3.799, 10.973, 8.491], [-3.804, 10.973, 8.491], [3.799, 4.388, 8.491], [5.7, 7.68, 8.491], [-3.802, 6.584, 9.264], [-1.901, 9.877, 9.264], [0.0, 13.169, 9.264], [-1.901, 3.292, 9.264], [0.0, 6.584, 9.264], [1.901, 9.877, 9.264], [0.0, 0.0, 9.264], [1.901, 3.292, 9.264], [3.802, 6.584, 9.264], [-0.006, 8.782, 10.011], [1.907, 12.077, 10.085], [-3.802, 8.787, 10.036], [1.903, 5.481, 10.07], [3.797, 8.778, 10.021], [-1.904, 5.49, 10.083], [-1.892, 12.071, 10.027], [5.705, 5.487, 10.018], [-0.005, 2.194, 10.078], [3.824, 13.204, 11.653], [-1.886, 9.888, 11.598], [0.032, 13.174, 11.615], [5.689, 9.881, 11.621], [0.022, 6.581, 11.621], [1.901, 9.897, 11.634], [7.602, 6.608, 11.608], [1.924, 3.257, 11.627], [3.796, 6.568, 11.622], [-0.002, 8.771, 12.25], [1.934, 12.104, 12.407], [-3.797, 8.821, 12.296], [1.92, 5.442, 12.378], [3.798, 8.778, 12.271], [-1.895, 5.505, 12.406], [-1.863, 12.073, 12.282], [5.716, 5.494, 12.26], [-0.025, 2.193, 12.402], [-1.893, 7.766, 13.116], [0.001, 10.947, 13.08], [1.908, 14.365, 13.089], [0.004, 4.381, 13.072], [1.885, 7.695, 13.04], [3.809, 10.923, 13.142], [-3.755, 10.993, 13.11], [3.884, 4.365, 13.104], [5.622, 7.631, 13.109], [-0.757, 13.748, 15.6], [2.093, 15.62, 15.597], [-1.544, 19.921, 15.733], [4.662, 18.256, 15.642], [0.472, 22.106, 15.158], [3.711, 24.419, 15.674], [1.988, 12.443, 15.179], [5.03, 15.091, 15.702], [1.597, 18.768, 15.181], [7.487, 16.816, 15.674], [3.647, 21.452, 15.207], [-0.98, 16.809, 15.662], [0.211, 11.012, 18.538], [2.692, 12.817, 18.516], [-0.729, 17.004, 18.597], [5.857, 14.979, 18.56], [1.408, 19.185, 18.577], [3.735, 21.075, 18.527], [-0.979, 13.849, 18.563], [2.012, 15.764, 18.552], [-2.428, 19.592, 18.606], [4.318, 17.746, 18.553], [-0.105, 21.85, 18.648], [3.018, 23.995, 18.526], [-0.198, 14.004, 21.497], [2.337, 16.199, 21.497], [-1.782, 20.04, 21.497], [4.871, 18.394, 21.497], [0.753, 22.235, 21.497], [3.287, 24.43, 21.497], [2.495, 12.632, 21.497], [5.03, 14.827, 21.497], [0.911, 18.668, 21.497], [7.564, 17.022, 21.497], [3.446, 20.863, 21.497], [-1.623, 16.473, 21.497], [0.594, 10.986, 24.431], [3.129, 13.181, 24.431], [-0.99, 17.022, 24.431], [5.663, 15.376, 24.431], [1.545, 19.217, 24.431], [4.079, 21.412, 24.431], [-0.831, 13.455, 24.431], [1.703, 15.65, 24.431], [-2.415, 19.491, 24.431], [4.238, 17.845, 24.431], [0.119, 21.686, 24.431], [2.654, 23.881, 24.431]]}, "work_of_adhesion_is_capped": "The calculated work to part is larger than the metal's own work of cohesion, so the work of adhesion is the latter. The work to part is the interface's, and a margin of under about 0.1 J/m² doesn't settle which would break first.", "run_times": ["search of a film's placings with PET-MAD (129 atoms): 98 s on 16 vCPUs (AMD EPYC).", "r²SCAN+rVV10 relaxation of a slab, 5 runs (48 to 129 atoms): 85 to 1,452 s each on 16 vCPUs (AMD EPYC, Intel Xeon)."]}